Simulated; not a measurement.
{"formula": "CeCu2Al5", "space_group": "Immm", "property": "magnetic ground state among collinear orders", "method": {"name": "r²SCAN", "program": "dft", "known_error": "On compounds of Ce, Yb and the actinides in our tests, it told rightly whether a magnet has a net moment or is an antiferromagnet in 29 of 41, and gave moments to 30 of 43 that have no magnetic order. Its competing phases and elements may have used any of our builds. Put on one zero, their energies agreed within 0.13 meV per atom in nine of ten, but about one magnetic run in fifty ended in another state."}, "notes": ["The moments are spins alone, and a site's is that within a sphere whose radius is about 0.4 of its atom's shortest bond.", "The polarisation is averaged over about 0.1 eV.", "r²SCAN leaves the 4f electron of trivalent Ce at the Fermi level, which can make an insulator a metal. A partly filled 4f shell has several states in r²SCAN, and a calculation can end in one that is up to 0.1 eV per atom above the lowest.", "r²SCAN can give a metal moments that are too large, or that the real one lacks, and can choose the wrong order.", "The moment on Ce is the spin alone, without the orbital moment, which opposes the spin and is usually larger."], "caution": "Some of these results are doubtful; see the notes after them.", "values": {"magnetic_order": "ferromagnetic", "kind_of_order_is_decided_in_this_method": false, "net_moment_μB_per_formula_unit": 0.99, "magnetisation_T": 0.083, "site_moments_μB": {"Ce": 0.96}, "spin_polarisation_at_fermi_level_percent": 4, "list_of_orders": [{"order": "spins opposed in all of the Ce–Ce pairs at 4.01 Å, half at 6.33 Å and none at 7.09 Å", "energy_meV_per_magnetic_atom": -137}, {"order": "spins opposed in none of the Ce–Ce pairs at 4.01 Å, half at 6.33 Å and all at 7.09 Å", "energy_meV_per_magnetic_atom": -133}, {"order": "spins opposed in none of the Ce–Ce pairs at 4.01 Å, all at 6.33 Å and none at 7.09 Å", "energy_meV_per_magnetic_atom": -3.5}, {"order": "spins opposed in all of the Ce–Ce pairs at 4.01 Å, half at 6.33 Å and all at 7.09 Å", "energy_meV_per_magnetic_atom": -0.2}, {"order": "parallel spins", "energy_meV_per_magnetic_atom": 0}]}, "structure": {"cell": {"a": 4.012, "b": 7.096, "c": 9.683}, "sites": [["Ce", "2a", 0, 0, 0], ["Cu", "4j", 0.5, 0, 0.2557], ["Al", "2d", 0.5, 0, 0.5], ["Al", "8l", 0, 0.1886, 0.3482]], "relaxed_in": "r²SCAN", "starting_structure": "a calculated one from the Alexandria database"}, "ground_state": {"method": "r²SCAN", "program": "dft", "energy_above_hull_meV_per_atom": 0}, "notes_on_the_results": {"notes": ["By their coarse meshes of k-points, the list's energies can be several meV off.", "The magnetic order is undecided, since the lowest states are too close to rank with confidence. One of them has opposed spins and no net moment, and the values are for another.", "This is the lowest state found from six collinear starts. The list's distances and energies, per Ce, are from rougher runs with fewer k-points, on the structure relaxed from parallel spins. With the two compared states relaxed and with the full k-points, the best other state lies 2.6 meV per Ce higher. The list leaves out the state without moments, which lies at +280.", "The rougher runs and the final ones disagree by far more than their k-points explain, so they probably reached different fillings of the orbitals. So the differences from parallel spins in the list aren't couplings of the spins, and the order is in doubt."]}}